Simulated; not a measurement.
{"formula": "BaSrAu4", "space_group": "Immm", "property": "Bader charges", "method": {"name": "r²SCAN, with Bader's analysis of the density", "program": "our DFT code", "known_error": "In our tests on over 100 crystals, our DFT code's and VASP's mean charges of an element differed by 0.01 e in the median, and by about 0.3 e at most, in perchlorates, where our DFT code's match a calculation with all the electrons."}, "notes": ["A Bader charge is not an oxidation state: in a salt it's usually smaller, and in an alloy it also counts how the atoms share the space.", "Our own script averages the atoms' charges, and gives any maximum of the density on a bond between two like atoms of a non-metal or metalloid to those atoms.", "Electrons between the atoms, as in an electride, count as an atom's unless the density has a maximum there.", "The values leave out spin–orbit coupling."], "values": {"mean_charges_e": {"Ba": 1.37, "Sr": 1.48, "Au": -0.71}, "mean_basin_volumes_Å3": {"Ba": 25.5, "Sr": 19.5, "Au": 29.1}}, "structure": {"cell": {"a": 4.762, "b": 8.125, "c": 8.353}, "sites": [["Ba", "2a", 0, 0, 0], ["Sr", "2d", 0.5, 0, 0.5], ["Au", "8l", 0, 0.24, 0.3344]], "relaxed_in": "r²SCAN", "starting_structure": "a calculated one from the Alexandria database"}, "ground_state": {"method": "r²SCAN", "program": "our DFT code", "energy_above_hull_meV_per_atom": 8, "magnetic_order": "none"}, "notes_on_the_results": {"notes": ["The remaining notes are on the crystal's structure and ground state.", "Another structure of this formula, one built by analogy with a form of BaCaAu₄, in space group P6/mmm, lies 6 meV per atom below the crystal."]}, "run_times": {"this_property": ["Our DFT code, r²SCAN single point with Bader charges (6 atoms, 540 k-points): 23 s on 4 vCPUs (AMD EPYC)."]}}